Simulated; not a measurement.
{"material": "amorphous W₇₀Si₁₉Ti₁₁", "nominal_atomic_percent": {"Si": 19.0, "Ti": 11.0, "W": 70.0}, "how_its_cells_were_made": "The learned potential PET-MAD-S 1.6 cooled 6 melts of about 100 atoms (starting temperature 3100 to 3700 K) at 35 to 41 K/ps, with its pressure corrected to DFT's, to 45% of their starting temperature, and then to 300 K in a few ps. VASP, in r²SCAN at one k-point, without spin, then relaxed each glass's atoms and volume at 0 K. So fast a quench leaves more disorder than a real glass has, and the composition may really crystallise or unmix.", "cell": "Number 3 of 6. One cell's values scatter about the glass's.", "atoms_in_the_cell": {"Si": 19, "Ti": 11, "W": 70}, "structure": {"method": "A learned potential's quench, relaxed in r²SCAN by VASP.", "cubic_cell_side_angstrom": 11.603, "positions_angstrom": {"Si": [[9.25, 8.37, 8.65], [2.21, 4.27, 8.49], [4.69, 11.09, 0.8], [6.0, 3.92, 2.91], [5.01, 6.77, 6.6], [4.08, 8.59, 3.23], [8.16, 9.26, 5.94], [9.41, 8.49, 2.23], [4.46, 1.5, 5.09], [5.68, 0.03, 8.41], [10.96, 7.2, 3.74], [10.11, 0.05, 0.03], [6.86, 3.04, 9.5], [7.39, 0.81, 3.69], [1.87, 4.69, 5.57], [0.55, 10.74, 3.16], [1.48, 5.38, 0.67], [2.5, 10.41, 4.39], [2.01, 3.08, 2.02]], "Ti": [[10.4, 10.05, 7.15], [8.02, 1.05, 10.45], [5.65, 6.37, 2.56], [11.35, 9.66, 1.05], [7.9, 1.67, 7.48], [4.56, 4.1, 9.81], [3.48, 11.37, 6.82], [3.57, 6.43, 4.54], [2.51, 10.18, 1.51], [9.37, 5.94, 8.68], [6.72, 2.76, 5.2]], "W": [[0.26, 0.3, 5.35], [11.55, 4.91, 7.32], [10.14, 0.61, 8.92], [1.15, 9.37, 6.5], [3.69, 3.7, 3.94], [0.95, 0.24, 10.7], [1.01, 0.05, 7.93], [11.03, 6.59, 1.41], [8.43, 6.99, 4.15], [2.59, 8.88, 8.71], [10.09, 7.28, 6.32], [7.32, 5.47, 10.16], [10.75, 4.87, 4.56], [0.79, 2.83, 4.2], [0.13, 7.48, 8.58], [7.87, 6.82, 1.06], [5.3, 6.32, 11.59], [2.55, 1.04, 3.48], [10.36, 9.44, 4.5], [11.47, 5.15, 10.28], [9.79, 7.54, 10.98], [3.62, 8.83, 5.83], [6.34, 5.41, 4.96], [6.61, 3.62, 0.51], [1.53, 8.33, 3.23], [9.38, 3.4, 8.89], [3.14, 7.16, 1.41], [0.97, 6.98, 5.52], [1.84, 3.27, 10.98], [8.9, 2.12, 1.53], [8.48, 9.77, 0.24], [9.72, 2.26, 4.01], [9.67, 11.35, 2.67], [7.61, 9.84, 3.44], [6.24, 11.26, 5.94], [2.96, 1.25, 0.56], [0.4, 2.59, 8.76], [1.53, 5.4, 3.14], [5.01, 6.64, 9.02], [7.05, 8.1, 10.09], [5.22, 9.12, 8.01], [4.16, 4.32, 6.61], [3.03, 1.82, 9.05], [10.64, 2.42, 11.06], [7.98, 10.47, 8.38], [2.62, 6.53, 7.43], [3.54, 11.05, 9.96], [5.16, 2.18, 7.5], [5.31, 1.54, 10.9], [4.18, 8.69, 10.93], [3.97, 4.33, 1.07], [2.66, 6.19, 10.22], [9.24, 4.62, 0.05], [11.04, 9.79, 9.9], [7.45, 7.14, 7.16], [0.26, 1.15, 1.67], [2.21, 2.31, 6.44], [5.83, 8.89, 1.38], [10.62, 2.34, 6.47], [8.79, 4.61, 6.12], [7.04, 0.15, 1.31], [11.08, 3.84, 1.88], [8.97, 0.07, 5.55], [6.24, 10.49, 10.51], [6.68, 4.59, 7.57], [8.44, 4.66, 2.92], [4.95, 10.93, 3.56], [6.05, 8.26, 4.87], [5.12, 1.75, 2.25], [1.17, 7.99, 11.32]]}}, "density": {"method": "The volume that VASP's r²SCAN gave after the learned potential's quench.", "known_error": "Against 31 measured amorphous metals it was 3% high on average, and its root-mean-square error in a change was 9%.", "g_per_cm3": 14.8}, "resistivity": {"method": "Calculated by the Kubo–Greenwood formula, in r²SCAN without spin, by our plane-wave PAW DFT code, at 500 eV on a shifted 3×3×3 mesh. The formula's delta function is broadened to a half-width of 0.1 eV at 1/e of its height. The conductivity is averaged over the axes. The structure is VASP's relaxed one, with no thermal motion, so the temperature enters only by the Fermi function. Spin–orbit coupling, localisation beyond the cell, and a real sample's impurities, voids and surfaces are left out.", "known_error": "It narrowly missed our bar on 93 measured amorphous metals with under 40% of Mn, Fe and Co. It was about 10% low on average, and the root-mean-square error of the logarithm was 26% (32% among films), against 53% for one constant. By a split made afterwards, the 71 that are based on transition metals give 21% against 28%, with 83% of clearly different pairs in the right order, where our bar is 85%. All ten that measure over 300 µΩ cm came out at 0.4 to 0.7 of that. Only one of the 93 held nitrogen, and none was a boride or phosphide of an early transition metal.", "at_300_k_microohm_cm": 165.0, "at_other_broadenings_microohm_cm": {"0.05 eV": 174.0, "0.2 eV": 165.0, "0.4 eV": 157.0}, "notes_on_the_results": {"cautions": ["Among the checked alloys that were calculated at 100 to 200 µΩ cm, one constant did as well as this method (22%), so a small difference from another such alloy may not be real."]}}, "density_of_states": {"method": "Our sums over the same levels, in r²SCAN without spin, by our plane-wave PAW DFT code, each broadened by exp(−x²/s²) with s = 0.15 eV, and counting both spins.", "known_error": "It wasn't checked against measurements. A measured Sommerfeld coefficient is larger than the bare one, by the electrons' coupling to vibrations and spins.", "at_the_fermi_level_per_ev_and_atom": 0.6}, "run_times": ["r²SCAN ground state and Kubo–Greenwood sums in our DFT code (100 atoms): 236 s on 16 vCPUs (AMD EPYC)."]}